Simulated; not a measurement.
{"material": "amorphous Ti₀.₆Be₀.₄O₁.₃₇N₀.₁₅ on GaN", "family": "amorphous insulators on GaN and silicon carbide", "design": {"channel": "GaN", "host": "Ti", "guest": "Be", "share": 0.4, "nitrogen": 0.1}, "what": "one cell of amorphous Ti₀.₆Be₀.₄O₁.₃₇N₀.₁₅", "formula": "Be18Ti27N6O63", "method": "Quenched from the melt with the learned potential PET-MAD, which also gave the vibrations, and relaxed with its cell in r²SCAN (our DFT code). The gap with vibrations is from one snapshot, so its difference from the gap at rest is noisy. A gap is at Γ. It passes over one filled level for every 20 anions, and up to as many empty ones that are spread over fewer than ten atoms. The optical permittivity is from r²SCAN in VASP.", "check_against_measurements": {"summary": "Barriers for holes were compared with 18 photoemission values from three groups, mostly of simple oxides on GaN. A change of insulator within one group's values was 0.63 eV off, against 1.03 eV for predicting no change, but among the metal oxides alone it was hardly better than predicting no change. Barriers for electrons failed the same check (1.6 eV off, no better than no change), and oxynitrides, the interface's own dipole and the other properties are unchecked.", "properties": {"barrier for holes": {"bar": "missed, with an error in a change of 0.63 eV, where 0.5 was allowed and predicting no change gives 1.03", "least_change_taken_as_resolved": "0.65 eV"}}, "failed": {"barrier for electrons": "an error in a change of 1.63 eV, against a bar of 0.50 and 1.60 for predicting no change"}}, "known_limit": "Against 12 measured cases on GaN and SiC, ten of this method's conduction edges were within about 0.8 eV, as often high as low. MgO's was about 3 eV too low, and that of an oxide of Al and Ti 1.5 eV too high. So a change in the barrier for electrons between insulators was no better than predicting none.", "caveats": ["By our own rule, a cell is partly crystallised if its cations' strongest Bragg peak is over half a perfect crystal's. Glassy ones have 0.15 to 0.4 of it, and some lie between.", "The hybrid's gaps of these glasses can miss those of real films by about 2 eV either way. Silica's is 9.9 eV against a measured 8.9 (Afanas'ev and Stesmans, 2000), and MgO's barriers on GaN are 2.3 eV for holes and 0.1 for electrons, against a measured 1.2 and 2.8 (Supardan and colleagues, 2019)."], "quench_ps": 15.3, "partly_crystallised": false, "density_g_cm3": 3.243, "optical_permittivity_zz": 4.562, "gap_ev": {"r2scan": 2.915, "hse06": 3.894, "dielectric_dependent_pbe0": 4.383, "dielectric_dependent_pbe0_with_vibrations": 4.405}, "cations": {"Be": {"anions_around": 3.444, "median_bond_angstrom": 1.597}, "Ti": {"anions_around": 5.333, "median_bond_angstrom": 1.938}}, "largest_force_left_ev_angstrom": 0.037, "structure_from_learned_potential": {"lattice_angstrom": [[10.906, 0.0, 0.0], [0.0, 10.906, 0.0], [0.0, 0.0, 10.906]], "sites_fractional": [["O", 0.3453, 0.2744, 0.5999], ["O", 0.4153, 0.5649, 0.4142], ["O", 0.2819, 0.086, 0.9354], ["Ti", 0.1163, 0.5887, 0.0428], ["O", 0.2976, 0.8921, 0.0984], ["Ti", 0.1239, 0.125, 0.8644], ["Ti", 0.0058, 0.3511, 0.7264], ["O", 0.9957, 0.3217, 0.2972], ["Ti", 0.9174, 0.7784, 0.9831], ["Ti", 0.9597, 0.0578, 0.1082], ["Ti", 0.8143, 0.83, 0.4869], ["O", 0.633, 0.5055, 0.3448], ["N", 0.0269, 0.1773, 0.0014], ["O", 0.2091, 0.6617, 0.4856], ["O", 0.7568, 0.0726, 0.7998], ["Ti", 0.6224, 0.6472, 0.0696], ["Be", 0.1334, 0.5407, 0.4522], ["Ti", 0.3585, 0.9151, 0.4635], ["O", 0.8942, 0.8203, 0.8073], ["Ti", 0.3671, 0.4326, 0.5097], ["O", 0.0163, 0.5108, 0.153], ["Be", 0.7288, 0.4998, 0.6923], ["Be", 0.3407, 0.233, 0.2227], ["Be", 0.7061, 0.115, 0.192], ["O", 0.3672, 0.4542, 0.8801], ["O", 0.0883, 0.9998, 0.198], ["O", 0.4053, 0.7977, 0.6038], ["O", 0.5243, 0.165, 0.741], ["Be", 0.7213, 0.8699, 0.2468], ["O", 0.0245, 0.6419, 0.9063], ["O", 0.7414, 0.9457, 0.5966], ["O", 0.919, 0.698, 0.5575], ["Be", 0.3674, 0.5939, 0.9157], ["O", 0.6626, 0.2327, 0.5769], ["N", 0.6246, 0.4625, 0.0574], ["O", 0.4216, 0.7864, 0.3724], ["Ti", 0.0805, 0.7909, 0.5254], ["O", 0.4603, 0.2616, 0.9653], ["Be", 0.3187, 0.6719, 0.3811], ["N", 0.4833, 0.0182, 0.5143], ["O", 0.6177, 0.7996, 0.7414], ["Be", 0.1637, 0.0661, 0.3077], ["O", 0.9681, 0.9228, 0.5761], ["O", 0.394, 0.3607, 0.2094], ["O", 0.0922, 0.2541, 0.5832], ["Ti", 0.9533, 0.6524, 0.745], ["Ti", 0.4971, 0.1864, 0.5701], ["Be", 0.8611, 0.2737, 0.2462], ["Be", 0.243, 0.3843, 0.8928], ["O", 0.6603, 0.9799, 0.1849], ["O", 0.4201, 0.9334, 0.8414], ["O", 0.2499, 0.6845, 0.2515], ["Ti", 0.5422, 0.4146, 0.9031], ["O", 0.5775, 0.8187, 0.0075], ["Be", 0.2242, 0.238, 0.6703], ["Ti", 0.1514, 0.828, 0.2208], ["O", 0.2761, 0.9685, 0.3144], ["O", 0.3351, 0.7192, 0.8305], ["O", 0.9985, 0.5301, 0.41], ["Ti", 0.5804, 0.8675, 0.5885], ["O", 0.2219, 0.2048, 0.2942], ["O", 0.8449, 0.3414, 0.1135], ["O", 0.8079, 0.5932, 0.7621], ["O", 0.1181, 0.9327, 0.8953], ["Ti", 0.27, 0.9083, 0.9329], ["Be", 0.7096, 0.3242, 0.0592], ["O", 0.157, 0.4285, 0.9988], ["O", 0.0071, 0.5029, 0.6507], ["O", 0.665, 0.7398, 0.227], ["O", 0.2213, 0.0904, 0.6903], ["O", 0.8486, 0.1305, 0.2097], ["Ti", 0.5342, 0.44, 0.2093], ["O", 0.0565, 0.7591, 0.1012], ["Be", 0.6038, 0.9472, 0.0614], ["O", 0.2835, 0.6279, 0.0316], ["Ti", 0.5626, 0.6672, 0.3467], ["N", 0.6523, 0.7598, 0.4816], ["O", 0.5543, 0.0591, 0.9945], ["Ti", 0.4478, 0.1128, 0.8815], ["O", 0.6312, 0.231, 0.1505], ["O", 0.4065, 0.1201, 0.17], ["O", 0.8558, 0.2864, 0.7004], ["Ti", 0.0921, 0.0587, 0.592], ["N", 0.487, 0.6083, 0.1832], ["Ti", 0.9908, 0.3508, 0.0264], ["O", 0.9472, 0.4014, 0.8809], ["O", 0.7708, 0.3021, 0.3549], ["Be", 0.9125, 0.5451, 0.5279], ["O", 0.8784, 0.9333, 0.0361], ["Ti", 0.508, 0.7844, 0.856], ["O", 0.6203, 0.4237, 0.7473], ["O", 0.0796, 0.0994, 0.4233], ["O", 0.9938, 0.082, 0.7401], ["O", 0.2093, 0.4192, 0.4384], ["O", 0.5044, 0.3348, 0.4571], ["Ti", 0.1123, 0.2712, 0.4038], ["Be", 0.5138, 0.176, 0.0861], ["Ti", 0.2908, 0.6862, 0.6634], ["Be", 0.9921, 0.4677, 0.2844], ["O", 0.3415, 0.5306, 0.6459], ["Be", 0.346, 0.6422, 0.1561], ["O", 0.5207, 0.6163, 0.9183], ["N", 0.1654, 0.2892, 0.8038], ["Ti", 0.8596, 0.97, 0.7291], ["O", 0.7946, 0.6884, 0.0287], ["O", 0.7769, 0.4845, 0.5539], ["O", 0.6896, 0.2872, 0.9156], ["Ti", 0.7078, 0.2339, 0.7594], ["Be", 0.3437, 0.9975, 0.1876], ["O", 0.125, 0.7257, 0.6865], ["O", 0.198, 0.9166, 0.5391], ["Ti", 0.6838, 0.3724, 0.4627], ["O", 0.8257, 0.884, 0.3388], ["O", 0.0648, 0.8048, 0.3587]]}, "structure_after_r2scan": {"lattice_angstrom": [[10.871, -0.093, 0.083], [-0.093, 10.796, 0.031], [0.083, 0.031, 11.111]], "sites_fractional": [["O", 0.3422, 0.2701, 0.5958], ["O", 0.4149, 0.5638, 0.4098], ["O", 0.2786, 0.0916, 0.9362], ["Ti", 0.1187, 0.5916, 0.0419], ["O", 0.2976, 0.8949, 0.1036], ["Ti", 0.1187, 0.1241, 0.8625], ["Ti", 0.0056, 0.351, 0.7257], ["O", 0.9956, 0.3213, 0.2975], ["Ti", 0.9242, 0.7842, 0.9821], ["Ti", 0.9613, 0.0591, 0.1123], ["Ti", 0.815, 0.8318, 0.4856], ["O", 0.6333, 0.5071, 0.3435], ["N", 0.0262, 0.1787, 0.0015], ["O", 0.2098, 0.6625, 0.4834], ["O", 0.7512, 0.0706, 0.7965], ["Ti", 0.6274, 0.6499, 0.0693], ["Be", 0.1337, 0.5402, 0.4502], ["Ti", 0.3578, 0.9145, 0.4632], ["O", 0.8953, 0.8211, 0.8087], ["Ti", 0.3658, 0.4298, 0.5054], ["O", 0.0213, 0.5121, 0.1543], ["Be", 0.7289, 0.4994, 0.6899], ["Be", 0.3402, 0.2335, 0.224], ["Be", 0.7061, 0.1145, 0.1909], ["O", 0.3692, 0.4499, 0.8811], ["O", 0.0888, 0.0012, 0.2009], ["O", 0.4018, 0.7988, 0.6004], ["O", 0.5201, 0.1636, 0.7419], ["Be", 0.7238, 0.871, 0.2461], ["O", 0.0279, 0.6451, 0.9059], ["O", 0.7399, 0.9453, 0.5942], ["O", 0.9188, 0.6989, 0.5574], ["Be", 0.37, 0.5892, 0.9161], ["O", 0.6608, 0.2383, 0.5801], ["N", 0.627, 0.4634, 0.0588], ["O", 0.4246, 0.7875, 0.3723], ["Ti", 0.0811, 0.7884, 0.5251], ["O", 0.4637, 0.2611, 0.9673], ["Be", 0.3205, 0.672, 0.3788], ["N", 0.4827, 0.0189, 0.5149], ["O", 0.6117, 0.8002, 0.7399], ["Be", 0.1626, 0.0647, 0.3108], ["O", 0.9669, 0.9231, 0.5783], ["O", 0.394, 0.3623, 0.2098], ["O", 0.0911, 0.2502, 0.5834], ["Ti", 0.955, 0.6525, 0.7481], ["Ti", 0.4959, 0.1873, 0.5718], ["Be", 0.8612, 0.2753, 0.2451], ["Be", 0.2418, 0.3836, 0.8894], ["O", 0.6597, 0.9782, 0.183], ["O", 0.4143, 0.9293, 0.8502], ["O", 0.2523, 0.6855, 0.2515], ["Ti", 0.5454, 0.4163, 0.9051], ["O", 0.5801, 0.8179, 0.0058], ["Be", 0.2221, 0.2358, 0.6705], ["Ti", 0.1507, 0.8279, 0.2248], ["O", 0.2746, 0.9669, 0.3163], ["O", 0.3425, 0.7033, 0.8226], ["O", 0.999, 0.5305, 0.4096], ["Ti", 0.5794, 0.8649, 0.5875], ["O", 0.2212, 0.2047, 0.2966], ["O", 0.8464, 0.343, 0.1135], ["O", 0.8084, 0.5908, 0.7618], ["O", 0.1121, 0.9336, 0.9028], ["Ti", 0.2656, 0.918, 0.9438], ["Be", 0.7116, 0.3251, 0.0587], ["O", 0.1548, 0.432, 0.9915], ["O", 0.0082, 0.5035, 0.6497], ["O", 0.6714, 0.7385, 0.2256], ["O", 0.2162, 0.0873, 0.6948], ["O", 0.8481, 0.1309, 0.2108], ["Ti", 0.5353, 0.443, 0.2089], ["O", 0.0601, 0.7609, 0.1014], ["Be", 0.6044, 0.9461, 0.0616], ["O", 0.2885, 0.6306, 0.0313], ["Ti", 0.5643, 0.6689, 0.3453], ["N", 0.6517, 0.7573, 0.4821], ["O", 0.5518, 0.0567, 0.9964], ["Ti", 0.4482, 0.1136, 0.8842], ["O", 0.6331, 0.2288, 0.1467], ["O", 0.4055, 0.1217, 0.1707], ["O", 0.8541, 0.2856, 0.7003], ["Ti", 0.0895, 0.0588, 0.5934], ["N", 0.4888, 0.6116, 0.1831], ["Ti", 0.9898, 0.3526, 0.0215], ["O", 0.9465, 0.4007, 0.8775], ["O", 0.7682, 0.3031, 0.3522], ["Be", 0.9137, 0.5464, 0.5282], ["O", 0.8793, 0.9366, 0.0373], ["Ti", 0.5064, 0.7814, 0.8589], ["O", 0.6201, 0.4237, 0.7493], ["O", 0.0768, 0.0964, 0.4244], ["O", 0.99, 0.0808, 0.7427], ["O", 0.2075, 0.4179, 0.4376], ["O", 0.505, 0.3326, 0.4564], ["Ti", 0.1089, 0.2684, 0.4044], ["Be", 0.515, 0.1741, 0.0853], ["Ti", 0.292, 0.6816, 0.6631], ["Be", 0.9947, 0.4685, 0.2847], ["O", 0.3401, 0.5239, 0.64], ["Be", 0.3476, 0.6447, 0.1551], ["O", 0.5246, 0.6132, 0.9215], ["N", 0.1642, 0.29, 0.8001], ["Ti", 0.8553, 0.9678, 0.7279], ["O", 0.7999, 0.6904, 0.0264], ["O", 0.777, 0.4853, 0.5537], ["O", 0.693, 0.2903, 0.915], ["Ti", 0.7054, 0.2355, 0.7603], ["Be", 0.3443, 0.9974, 0.1928], ["O", 0.1262, 0.7246, 0.6841], ["O", 0.1961, 0.9197, 0.5373], ["Ti", 0.6836, 0.3745, 0.4602], ["O", 0.8247, 0.887, 0.3397], ["O", 0.0634, 0.8035, 0.3608]]}, "run_times": ["r²SCAN and HSE06 on the channel's crystal in our DFT code (4 atoms): 11 s on 16 vCPUs (Intel Xeon).", "melt, quench and vibrations of the glass with PET-MAD, 6 runs (114 atoms): 1,135 to 1,305 s each on 4 vCPUs (Intel Xeon).", "r²SCAN relaxation of the glass in our DFT code, 6 runs (114 atoms): 187 to 464 s each on 16 vCPUs (AMD EPYC).", "levels of the glass in our DFT code, once with HSE06 and twice with dielectric-dependent PBE0, 6 runs (114 atoms): 283 to 493 s each on 16 vCPUs (AMD EPYC, Intel Xeon).", "melt and quench of the insulator on the channel with PET-MAD, 10 runs (303 atoms): 964 to 3,722 s each on 16 vCPUs (AMD EPYC, Intel Xeon).", "r²SCAN relaxation of the stack in our DFT code, 10 runs (393 atoms): 334 to 691 s each on 16 vCPUs (AMD EPYC, Intel Xeon)."]}